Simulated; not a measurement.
{"formula": "BeSnN2", "space_group": "Pna2_1", "property": "quasiparticle band gap", "method": {"name": "G₀W₀ from r²SCAN, without phonons or spin–orbit coupling, but for the values that name the coupling", "program": "dft", "known_error": "In our tests on 16 semiconductors with heavy atoms, none an oxide, G₀W₀ from r²SCAN missed the measured band gap by 0.2 eV on average without spin–orbit coupling, and by 0.13 with it."}, "notes": ["For the gap with spin–orbit coupling, each band edge is moved as the coupling moves it in r²SCAN.", "Excitons absorb light below this gap: by some tens of meV in a covalent semiconductor, by up to several tenths of an eV in an oxide, and by 1 to 4 eV where molecular ions or separate groups, such as NO₂⁻ or VO₄³⁻, hold them.", "The DFT code gives the quasiparticle levels, and our own scripts extrapolate them in plane waves and k-points and interpolate them onto a denser mesh of k-points."], "values": {"band_gap_eV": 2.8, "gap_type": "direct", "valence_top_at": "Γ", "conduction_bottom_at": "Γ", "least_direct_gap_eV": 2.8, "numerical_error_eV": 0.06, "quasiparticle_weight_at_valence_top": 0.77, "quasiparticle_weight_at_conduction_bottom": 0.8, "gap_between_the_same_states_in_r²SCAN_eV": 1.8, "gap_between_the_same_states_with_bare_exchange_eV": 8.9, "band_gap_with_spin_orbit_eV": 2.8, "least_direct_gap_with_spin_orbit_eV": 2.8}, "structure": {"cell": {"a": 5.502, "b": 6.236, "c": 5.101}, "sites": [["Be", "4a", 0.0747, 0.1244, 0], ["Sn", "4a", 0.1036, 0.6223, 0.0032], ["N", "4a", 0.0527, 0.1014, 0.6532], ["N", "4a", 0.1032, 0.6472, 0.5959]], "relaxed_in": "r²SCAN", "starting_structure": "a guess, made by putting other elements into another crystal's structure, and relaxing or resizing it with learned potentials"}, "ground_state": {"method": "r²SCAN", "program": "dft", "energy_above_hull_meV_per_atom": 57, "band_gap_eV": 1.8, "band_gap_with_spin_orbit_eV": 1.8, "magnetic_order": "none"}, "notes_on_the_results": {"notes": ["On 54 k-points, with the screening and the empty bands cut off at 100 eV, G₀W₀'s gap is an unconverged 2.58 eV. Extrapolating the mesh, from 27 and 54 points, changes that by +0.01 eV. Extrapolating the basis, by runs with harder PAW files and cutoffs of up to 260 eV on a coarser mesh, and by a remainder that is fitted to higher cutoffs in small cells, changes it by +0.21 eV. The numerical error is about ±0.06 eV, mostly from the basis.", "Spin–orbit coupling changes r²SCAN's gap by under 0.02 eV."]}, "run_times": {"this_property": ["G₀W₀@r²SCAN quasiparticle energies with their ground state, 5 runs (16 atoms): from 8 s (2 k-points, 449 bands, 100 eV screening cutoff) to 64 s (2 k-points, 1,738 bands, 260 eV screening cutoff) on 4 vCPUs (Intel Xeon), summing to 2.8 min.", "G₀W₀@r²SCAN quasiparticle energies with their ground state (16 atoms, 54 k-points, 449 bands, 100 eV screening cutoff): 21 s on 16 vCPUs (Intel Xeon).", "r²SCAN single point with band energies (16 atoms, 54 k-points, bands at 14 k-points): 10 s on 4 vCPUs (Intel Xeon).", "r²SCAN+SOC single point with band energies (16 atoms, 54 k-points, with a search for the band edges over many further k-points): 14 s on 16 vCPUs (Intel Xeon).", "Together these used 21 vCPU-minutes."]}}